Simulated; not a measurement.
{"formula": "Sr2FeF6", "space_group": "P2_1/c", "property": "phonon spectrum", "method": {"name": "harmonic phonons by finite displacements in r²SCAN+U", "program": "The DFT code for the forces and phonopy 4.13 for the interpolation, with our own scripts for the force constants and sums", "known_error": "In our tests of r²SCAN on magnetic insulators, mostly with a U, the highest optical frequency at Γ, without any longitudinal shift, was typically 1% from the measured one and at worst 35% (17 crystals), and the entropy, which lacks the spins' part, up to 22% too low (4)."}, "notes": ["The force constants are from frozen waves at 8 distinct wavevectors, on a superlattice that is at least 10 Å across.", "The LO–TO splitting is from Born charges and ε∞ found by perturbation theory with PBEsol+U, on the crystal as relaxed in PBEsol+U, with a U of 3.5 eV on Fe, so the longitudinal modes and the highest frequency are less sure than the rest.", "The optical frequencies at Γ are without the shift of the longitudinal modes.", "The sums over the modes are given whether or not the crystal survives to each temperature, and leave out anharmonicity, thermal expansion and the spins' part.", "An instability between the calculated wavevectors could be missed, as could a weak one to a uniform strain.", "The Debye temperature is that of a Debye spectrum with the same mean frequency, and can lie far from the usual one, which rests on the sound waves.", "The dispersion's lines are in the reciprocal axes of the conventional cell, and run from Γ up to the wave that doubles the primitive cell. A point with * is interpolated, which is least sure for the lowest branches, and can make a real mode imaginary. At ζ = 0 the longitudinal modes have their shift for that direction.", "Wavevectors q are in the reciprocal axes of the conventional cell.", "The remaining notes are on the crystal's structure and ground state.", "In our tests on five chlorides and bromides, the gap in r²SCAN with a U was up to 1.5 eV too narrow. We have tested no fluoride, whose gap may be several eV too narrow.", "r²SCAN+U can choose the wrong magnetic order, or give one to a crystal that really has none."], "caution": "The crystal's structure or ground state is in some doubt; see the notes after the results.", "values": {"has_imaginary_modes": false, "highest_frequency_cm-1": 501, "optical_frequencies_at_gamma_cm-1": [86, 91, 98, 98, 100, 111, 119, 129, 130, 140, 144, 145, 147, 153, 162, 175, 179, 180, 182, 188, 189, 195, 197, 211, 212, 222, 223, 225, 232, 236, 248, 260, 263, 272, 280, 282, 291, 298, 303, 305, 312, 333, 339, 340, 351, 384, 386, 434, 440, 450, 460], "highest_longitudinal_frequency_at_gamma_cm-1": 501, "frequencies_at_zone_boundary_cm-1": {"q = (1/2, 0, 0)": [41, 60, 71, 73, 79, 90, 94, 95, 100, 109, 125, 133, 136, 144, 144, 145, 148, 164, 176, 178, 180, 187, 189, 191, 194, 194, 209, 212, 221, 232, 235, 239, 254, 266, 266, 272, 280, 282, 283, 287, 298, 300, 300, 311, 331, 333, 352, 356, 398, 410, 439, 443, 454, 468], "q = (1/2, 0, 1/2)": [46, 46, 66, 66, 68, 68, 98, 98, 115, 115, 130, 130, 139, 139, 145, 145, 161, 161, 179, 179, 181, 181, 195, 195, 199, 199, 208, 208, 220, 220, 233, 233, 256, 256, 270, 270, 281, 281, 289, 289, 301, 301, 313, 313, 321, 321, 358, 358, 408, 408, 439, 439, 460, 460], "q = (1/2, 1/2, 0)": [46, 46, 76, 76, 83, 83, 91, 91, 106, 106, 116, 116, 134, 134, 149, 149, 155, 155, 167, 167, 181, 181, 194, 194, 199, 199, 215, 215, 230, 230, 240, 240, 256, 256, 260, 260, 281, 281, 291, 291, 306, 306, 311, 311, 331, 331, 358, 358, 401, 401, 442, 442, 459, 459], "q = (0, 0, 1/2)": [49, 49, 56, 56, 89, 89, 103, 103, 111, 111, 121, 121, 147, 147, 148, 148, 158, 158, 171, 171, 181, 181, 198, 198, 200, 200, 214, 214, 222, 222, 229, 229, 251, 251, 272, 272, 282, 282, 297, 297, 303, 303, 309, 309, 330, 330, 353, 353, 384, 384, 436, 436, 483, 483], "q = (1/2, 1/2, 1/2)": [53, 53, 68, 68, 78, 78, 96, 96, 111, 111, 118, 118, 129, 129, 148, 148, 156, 156, 169, 169, 181, 181, 196, 196, 200, 200, 210, 210, 226, 226, 237, 237, 255, 255, 261, 261, 284, 284, 285, 285, 310, 310, 315, 315, 346, 346, 349, 349, 401, 401, 441, 441, 458, 458], "q = (0, 1/2, 1/2)": [59, 59, 70, 70, 86, 86, 103, 103, 118, 118, 133, 133, 139, 139, 147, 147, 150, 150, 162, 162, 183, 183, 188, 188, 204, 204, 204, 204, 228, 228, 231, 231, 246, 246, 267, 267, 267, 267, 297, 297, 308, 308, 312, 312, 349, 349, 350, 350, 389, 389, 439, 439, 474, 474], "q = (0, 1/2, 0)": [60, 60, 62, 62, 101, 101, 112, 112, 115, 115, 121, 121, 135, 135, 145, 145, 148, 148, 164, 164, 175, 175, 195, 195, 200, 200, 214, 214, 230, 230, 232, 232, 237, 237, 261, 261, 272, 272, 291, 291, 308, 308, 322, 322, 332, 332, 368, 368, 416, 416, 438, 438, 455, 455]}, "dispersion_cm-1": {"(ζ, 0, 0)": {"ζ = 0": [0, 0, 0, 86, 91, 98, 98, 100, 111, 119, 129, 130, 144, 144, 147, 153, 162, 168, 175, 179, 180, 182, 188, 189, 197, 200, 212, 219, 223, 225, 228, 232, 236, 248, 260, 272, 280, 282, 291, 298, 303, 305, 305, 323, 333, 340, 351, 355, 384, 427, 434, 440, 454, 460], "ζ = 1/4*": [34, 47, 68, 68, 77, 87, 92, 98, 106, 118, 125, 127, 143, 145, 147, 147, 157, 163, 173, 179, 187, 188, 189, 191, 194, 202, 214, 214, 220, 225, 225, 231, 245, 255, 269, 275, 280, 284, 287, 295, 297, 300, 308, 324, 327, 333, 353, 355, 391, 418, 438, 441, 453, 464], "ζ = 1/2": [41, 60, 71, 73, 79, 90, 94, 95, 100, 109, 125, 133, 136, 144, 144, 145, 148, 164, 176, 178, 180, 187, 189, 191, 194, 194, 209, 212, 221, 232, 235, 239, 254, 266, 266, 272, 280, 282, 283, 287, 298, 300, 300, 311, 331, 333, 352, 356, 398, 410, 439, 443, 454, 468]}, "(0, ζ, 0)": {"ζ = 0": [0, 0, 0, 86, 91, 98, 98, 100, 111, 119, 130, 130, 140, 145, 145, 147, 153, 169, 175, 179, 180, 182, 188, 189, 195, 208, 211, 212, 222, 223, 226, 232, 236, 253, 260, 263, 272, 280, 291, 298, 303, 305, 312, 330, 333, 339, 340, 379, 386, 434, 439, 440, 450, 460], "ζ = 1/4*": [32, 34, 58, 80, 89, 92, 104, 104, 117, 117, 126, 132, 133, 142, 143, 145, 154, 165, 171, 171, 174, 179, 185, 191, 200, 207, 211, 217, 224, 228, 228, 232, 233, 247, 262, 265, 269, 274, 293, 295, 305, 309, 310, 329, 329, 338, 354, 376, 396, 431, 437, 440, 451, 459], "ζ = 1/2": [60, 60, 62, 62, 101, 101, 112, 112, 115, 115, 121, 121, 135, 135, 145, 145, 148, 148, 164, 164, 175, 175, 195, 195, 200, 200, 214, 214, 230, 230, 232, 232, 237, 237, 261, 261, 272, 272, 291, 291, 308, 308, 322, 322, 332, 332, 368, 368, 416, 416, 438, 438, 455, 455]}, "(0, 0, ζ)": {"ζ = 0": [0, 0, 0, 86, 91, 98, 100, 100, 111, 119, 129, 130, 144, 144, 147, 152, 153, 162, 179, 180, 182, 182, 188, 189, 197, 206, 212, 212, 222, 223, 225, 232, 248, 251, 260, 272, 280, 282, 291, 298, 298, 303, 305, 333, 334, 340, 348, 351, 384, 386, 434, 440, 460, 494], "ζ = 1/4*": [25, 29, 48, 73, 80, 92, 105, 112, 115, 118, 120, 122, 144, 145, 145, 153, 158, 158, 172, 175, 181, 185, 191, 194, 197, 205, 212, 214, 221, 222, 229, 231, 249, 250, 265, 272, 281, 282, 296, 297, 299, 301, 307, 324, 331, 336, 350, 353, 384, 385, 435, 438, 468, 492], "ζ = 1/2": [49, 49, 56, 56, 89, 89, 103, 103, 111, 111, 121, 121, 147, 147, 148, 148, 158, 158, 171, 171, 181, 181, 198, 198, 200, 200, 214, 214, 222, 222, 229, 229, 251, 251, 272, 272, 282, 282, 297, 297, 303, 303, 309, 309, 330, 330, 353, 353, 384, 384, 436, 436, 483, 483]}}, "density_of_states": {"bin_width_cm-1": 25, "percent_of_modes": [0, 2, 5, 6, 8, 8, 7, 10, 8, 7, 7, 7, 7, 4, 3, 2, 2, 4, 3, 0]}, "mean_frequency_cm-1": 226, "mean_frequency_by_element_cm-1": {"Sr": 136, "Fe": 230, "F": 255}, "debye_temperature_of_the_mean_frequency_K": 433, "widest_gap_cm-1": 7, "branch_groups": [{"branches": 52, "range_cm-1": [0, 443], "kinetic_energy_percent": {"F": 67, "Sr": 23, "Fe": 10}}, {"branches": 2, "range_cm-1": [450, 501], "kinetic_energy_percent": {"F": 64, "Fe": 34}}], "zero_point_energy_meV_per_atom": 41.9, "vibrational_free_energy_meV_per_atom": {"50 K": 42, "100 K": 39, "200 K": 24, "298 K": 0, "600 K": -115, "1000 K": -326}, "vibrational_entropy_J_per_K_mol_atoms": {"50 K": 2.4, "100 K": 8.2, "200 K": 19.4, "298 K": 27.8, "600 K": 44.2, "1000 K": 56.7}, "isochoric_heat_capacity_J_per_K_mol_atoms": {"50 K": 4.9, "100 K": 12.2, "200 K": 19.7, "298 K": 22.2, "600 K": 24.2, "1000 K": 24.7}, "isochoric_specific_heat_at_298_K_J_per_g_K": 0.58, "mean_on_site_force_constant_N_per_m": {"Sr": 121, "Fe": 232, "F": 84}, "rms_displacement_along_one_axis_at_298_K_Å": {"Sr": 0.103, "Fe": 0.1, "F": 0.121}, "rms_displacement_along_one_axis_at_0_K_Å": {"Sr": 0.043, "Fe": 0.045, "F": 0.066}, "rms_displacement_by_axis_at_298_K_Å": {"Sr": {"a": 0.117, "b": 0.091, "c": 0.108}, "Fe": {"a": 0.104, "b": 0.093, "c": 0.11}, "F": {"a": 0.131, "b": 0.116, "c": 0.12}}}, "structure": {"cell": {"a": 5.436, "b": 6.588, "c": 9.025, "beta": 123.25}, "sites": [["Sr", "4e", 0.2843, 0.1063, 0.7405], ["Fe", "2a", 0, 0, 0], ["F", "4e", 0.1201, 0.0453, 0.2475], ["F", "4e", 0.2008, 0.7077, 0.0641], ["F", "4e", 0.3727, 0.1516, 0.0519]], "relaxed_in": "r²SCAN+U (U = 2.5 eV on Fe)", "starting_structure": "a calculated one from the Alexandria database"}, "ground_state": {"method": "r²SCAN+U", "program": "dft", "energy_above_hull_meV_per_atom": 66, "magnetic_order": "ferromagnetic", "kind_of_order_is_decided_in_this_method": false}, "notes_on_the_results": {"notes": ["The zone's boundary is listed only where a wave doubles the cell. The softest mode there has 57% of its kinetic energy on Sr, 24% on F and 19% on Fe.", "The forces are those of its calculated ferromagnetic order at 0 K.", "The remaining notes are on the crystal's structure and ground state.", "The magnetic order is undecided, since the lowest states are too close to rank with confidence."]}, "run_times": {"this_property": ["r²SCAN+U single point (18 atoms, 48 k-points, spin-polarised): 55 s on 4 vCPUs (Intel Xeon).", "r²SCAN+U single point, 131 runs (spin-polarised): from 13 s (18 atoms, 48 k-points) to 2.1 min (36 atoms, 24 k-points) on 16 vCPUs, summing to 2.3 h.", "PBEsol+U single point, 4 runs (18 atoms, spin-polarised): from 14 s (24 k-points, light settings) to 20 s (36 k-points) on 4 vCPUs (Intel Xeon), summing to 72 s.", "PBEsol+U single point (18 atoms, 144 k-points, spin-polarised): 22 s on 16 vCPUs (Intel Xeon).", "PBEsol+U search for the lowest filling of the orbitals, 2 runs (18 atoms, 12 k-points, spin-polarised, light settings): 19 to 34 s each on 4 vCPUs (Intel Xeon).", "PBEsol+U relaxation (18 atoms, 36 k-points, spin-polarised, 6 steps): 19 s on 16 vCPUs (Intel Xeon).", "PBEsol+U single point with band energies, 2 runs (18 atoms, 144 k-points, spin-polarised): 25 s (bands at 46 k-points) and 38 s (bands at 89 k-points) on 16 vCPUs (Intel Xeon).", "PBEsol+U DFPT permittivity and Born charges with their ground state (18 atoms, 36 k-points, further k-points of its own for the field's response, spin-polarised): 59 s on 16 vCPUs (Intel Xeon).", "phonopy, phonon spectrum and thermal properties from given force constants (18 atoms): 5 s on 4 vCPUs (AMD EPYC).", "phonopy, phonon density of states from given force constants (18 atoms): 2 s on 4 vCPUs (AMD EPYC).", "phonopy, phonon dispersion from given force constants (18 atoms): 3 s on 4 vCPUs (AMD EPYC).", "Together these used 37 vCPU-hours."]}}